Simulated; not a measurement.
{"formula": "Hf3CuAu2Al3", "space_group": "P-62m", "property": "relaxed structure and formation energy", "method": {"name": "r²SCAN", "program": "our DFT code", "known_error": "On alloys and other crystals with few anions or none in our tests, it missed measured formation enthalpies by 0.05 eV per atom and volumes by 1.5% on average. Its competing phases and elements may have used any of our builds. Put on one zero, their energies agreed within 0.13 meV per atom in nine of ten, but about one magnetic run in fifty ended in another state."}, "notes": ["A learned potential took the relaxation's first steps, and DFT finished it. No distortion of lower symmetry was looked for, except any that an order of spins or orbitals brings, so the crystal may be unstable against one.", "The values with spin–orbit coupling rest on a further run, with no atom moved. All the others leave it out. In our tests on six compounds, our DFT code and VASP differed by 0.01 eV per atom on average in the coupling's effect on the formation energy.", "The hull is built from a list of measured and predicted phases of these elements, in the same method. Most of those were relaxed by a learned potential and then loosely by DFT, which in a few left the potential's cell as it was.", "In our tests the cohesive energies of 22 transition metals missed by 0.4 eV per atom on average, and a compound carries its elements' errors in proportion.", "The states at the Fermi level are averaged over about 0.1 eV.", "The formation energy is relative to hcp Hf, fcc Cu, fcc Au and fcc Al.", "Our list of phases has no other structure of this formula, so none was compared."], "values": {"formation_energy_eV_per_atom": -0.553, "energy_above_hull_meV_per_atom": 12, "cohesive_energy_eV_per_atom": 5.06, "band_gap_eV": 0.0, "states_at_fermi_level_per_eV_per_atom": 0.33, "unenhanced_sommerfeld_coefficient_mJ_per_K2_per_mol_of_atoms": 0.78, "density_g_per_cm3": 11.32, "volume_Å3_per_atom": 17.51, "magnetic_order": "none", "formation_energy_with_spin_orbit_eV_per_atom": -0.587, "band_gap_with_spin_orbit_eV": 0.0, "states_at_fermi_level_with_spin_orbit_per_eV_per_atom": 0.32, "dimensions_of_bonding": 3, "is_polar": false, "nearest_neighbours_Å": {"Cu–Al": 2.57, "Au–Al": 2.62, "Hf–Cu": 2.75}, "neighbours": {"Hf": "1 Cu at 2.75 Å, 4 Au at 2.86 Å, 6 Al (2 at 3.10 and 4 at 3.12 Å) and 4 Hf at 3.53 Å", "Cu": "6 Al at 2.57 Å and 3 Hf at 2.75 Å", "Au": "3 Al at 2.62 Å and 6 Hf at 2.86 Å", "Al": "2 Cu at 2.57 Å, 2 Au at 2.62 Å, 2 Al at 2.79 Å and 6 Hf (2 at 3.10 and 4 at 3.12 Å)"}, "shortest_distances_of_other_pairs_Å": {"Au–Au": 3.89}, "lowest_mixture_of_other_formulas": [{"formula": "HfAuAl", "space_group": "P-62m", "share_of_atoms": 0.667, "formation_energy_eV_per_atom": -0.626, "structure_is_from": "our own calculations"}, {"formula": "HfCuAl", "space_group": "P-62m", "share_of_atoms": 0.333, "formation_energy_eV_per_atom": -0.441, "structure_is_from": "Alexandria"}], "energy_above_that_mixture_meV_per_atom": 12}, "structure": {"cell": {"a": 6.735, "c": 4.012}, "sites": [["Hf", "3f", 0.4088, 0, 0], ["Cu", "1a", 0, 0, 0], ["Au", "2d", "1/3", "2/3", 0.5], ["Al", "3g", 0.7606, 0, 0.5]], "relaxed_in": "r²SCAN", "before_relaxation": {"source": "a calculated one from the Open Quantum Materials Database", "space_group": "P-62m", "cell": {"a": 6.775, "c": 4.024}, "sites": [["Hf", "3f", 0.4083, 0, 0], ["Cu", "1a", 0, 0, 0], ["Au", "2d", "1/3", "2/3", 0.5], ["Al", "3g", 0.7604, 0, 0.5]]}}, "notes_on_the_results": {"notes": ["No lower state came from starting with parallel spins."]}, "run_times": {"relaxation_and_ground_state": ["The learned potential PET-MAD, first guess at the structure, which DFT may not use (9 atoms): 11 s on 4 vCPUs (AMD EPYC).", "Our DFT code, r²SCAN single point, 5 runs (9 atoms): from 13 s (243 k-points, light settings) to 25 s (768 k-points) on 4 vCPUs (AMD EPYC), summing to 93 s.", "Our DFT code, r²SCAN relaxation (9 atoms, 360 k-points, 6 steps): 39 s on 4 vCPUs (AMD EPYC).", "Our DFT code, r²SCAN single point with band energies (9 atoms, 360 k-points, bands at 134 k-points): 38 s on 4 vCPUs (AMD EPYC).", "Our DFT code, r²SCAN single point with density of states (9 atoms, 175 k-points, 1,400-point k-mesh for the density of states): 26 s on 4 vCPUs (AMD EPYC).", "Our DFT code, r²SCAN+SOC single point with density of states (9 atoms, 175 k-points, 1,400-point k-mesh for the density of states): 25 s on 16 vCPUs (AMD EPYC).", "Together these used 20 vCPU-minutes."]}}